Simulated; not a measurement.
{"formula": "HfI3", "space_group": "P6_3/mcm", "property": "phonon-limited electrical resistivity", "method": {"name": "Harmonic phonons and their coupling to the electrons by linear response in PBEsol, with spin–orbit coupling, and then the Boltzmann equation, whose result our own script scales to the converged plasma energy", "program": "dft", "known_error": "In our tests on 16 heavy metals it gave 0.6 to 1.3 times the measured resistivities, and typically 0.85 times, but no crystal in those tests has separate chains or molecules."}, "notes": ["The mesh of phonons stands for a supercell 13 Å wide. The electrons' smearing of 0.4 eV, with which the phonons were calculated, can hide a weak charge-density wave. For the sums over the Fermi surface, the phonons and their coupling were interpolated onto a much denser mesh.", "The resistivity that is given without an axis is the inverse of the conductivity's mean over directions, the mean free path is a mean too, and the plasma energy a root mean square.", "The mean free path isn't scaled to the converged plasma energy, and its convergence with the mesh for the Fermi surface wasn't checked. With an eighth of the points on the mesh for the Fermi surface, the resistivity comes out within 1%, and the wire's differs by under 1%. The full mesh's density of states is within 3% of the converged one. The phonons' own mesh wasn't refined.", "In our tests on 19 superconductors, which were without spin–orbit coupling, λ in PBEsol missed the value inferred from experiment by a factor of 1.4 on average.", "It's in PBEsol since we don't run r²SCAN's linear response with spin–orbit coupling."], "caution": "Some of these results are doubtful; see the notes after them.", "structure": {"cell": {"a": 7.306, "c": 6.419}, "sites": [["Hf", "2b", 0, 0, 0], ["I", "6g", 0.328, 0, 0.25]], "relaxed_in": "r²SCAN+rVV10", "starting_structure": "a calculated one from the Materials Project"}, "values": {"resistivity_300K_microohm_cm": 150, "resistivity_by_axis_300K_microohm_cm": {"a": 390, "c": 70}, "resistivity_rise_300K_percent_per_K": 0.34, "resistivity_77K_microohm_cm": 35, "resistivity_of_8nm_wire_along_best_of_three_axes_300K_microohm_cm": 74, "current_weighted_mean_free_path_300K_nm": 2.9, "drude_lifetime_300K_fs": 6.0, "electronic_thermal_conductivity_by_wiedemann_franz_300K_W_per_m_K": 4.7, "plasma_energy_eV": 2.3, "plasma_energy_by_axis_eV": {"a": 1.1, "c": 3.6}, "root_mean_square_fermi_speed_1e6_m_per_s": 0.38, "states_of_both_spins_at_fermi_level_per_eV_per_atom": 0.53, "electron_phonon_coupling_lambda": 0.44, "transport_electron_phonon_coupling": 0.7, "phonon_energy_below_which_half_of_the_transport_coupling_lies_meV": 6.9, "phonon_energy_below_which_half_of_the_resistivity_at_77K_lies_meV": 6.8}, "ground_state": {"method": "r²SCAN+rVV10", "program": "dft", "energy_above_hull_meV_per_atom": 0, "magnetic_order": "none"}, "notes_on_the_results": {"notes": ["A separate calculation in r²SCAN, without spin–orbit coupling, found an imaginary harmonic phonon, of 11.3i meV. So the crystal may distort, or its softest phonons may depend much on the method or the meshes, and these values may be well off.", "The values aren't for the structure given, but for the one to which it relaxes again in PBEsol without dispersion forces or spin–orbit coupling, where its volume is 0.4% smaller.", "The density of states is averaged over much less than 0.1 eV, and a mean over that range differs from it.", "In μΩ cm, the resistivity is 1207 times the transport coupling, λ_tr, over the square of the plasma energy in eV, times 0.99 for how fully 300 K excites the phonons, and times 0.96 for the rest: the current favours the states that scatter least, and the bands change within kT of the Fermi level. The rise with temperature and the value at 77 K are by Ziman's formula, which at 77 K lay 10 to 80% above the full Boltzmann equation in our tests.", "The mean free path is so short that a real crystal's resistivity would begin to saturate, below the value given. The wire is a square one along c, the best of three directions at right angles, whose walls scatter every electron diffusely. Wires in other directions may differ: in our two tests on cubic metals, they gave up to 7% more in NiAl, and about twice as much in ReO₃.", "PBEsol has no long-range dispersion forces between its chains, so their spacing, the softest phonons and the conduction between them may be off. Metallic chains are also prone to a Peierls distortion, which the smearing can hide, and which may open a gap."]}, "run_times": {"this_property": ["PBEsol single point (8 atoms, 4×4×4 k-mesh): 10 s on 4 vCPUs (Intel Xeon).", "PBEsol relaxation (8 atoms, 150 k-points, 5 steps): 24 s on 4 vCPUs (Intel Xeon).", "PBEsol relaxation (8 atoms, 392 k-points, 5 steps): 8 s on 16 vCPUs (AMD EPYC).", "PBEsol+SOC DFPT electron–phonon coupling with its ground state, Boltzmann resistivity and Eliashberg equations (8 atoms, 6×6×6 k-mesh, 2×2×2 q-mesh, 14×14×14 fine k- and q-mesh): 21 min on 60 vCPUs (Intel Xeon).", "Together these used 21 vCPU-hours."]}}